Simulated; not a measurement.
{"formula": "K2MnBr4Cl2", "space_group": "I4/mmm", "property": "electric field gradients and quadrupole couplings", "method": {"name": "r²SCAN+U+rVV10 (U = 1.7 eV on Mn)", "program": "dft", "known_error": "In our tests on 74 crystals, none a known magnet or with a U, 83 quadrupole couplings lay typically 10% from the measured ones, but small ones can be far off, and in four salts with nearly degenerate d orbitals Fe's Mössbauer splittings were mostly 1.6 to 3 times too large."}, "notes": ["The gradients are for atoms at rest. Vzz is the tensor's principal value of largest size. A coupling is the size of eQVzz/h, for the isotope's tabulated quadrupole moment Q (Stone, IAEA, INDC(NDS)-0833, 2021).", "The gradients are those of the magnetic state, whose order, uneven filling of the orbitals or slight distortion can give a site a gradient or an asymmetry that the structure's symmetry forbids. Where it makes a site's atoms differ, the largest is given. An NQR line leaves out the hyperfine field of that order, which would split it.", "The remaining notes are on the crystal's structure and ground state.", "In our tests on five chlorides and bromides, the gap in r²SCAN with a U was up to 1.5 eV too narrow.", "r²SCAN+U+rVV10 can choose the wrong magnetic order, or give one to a crystal that really has none."], "caution": "The crystal's structure or ground state is in some doubt; see the notes after the results.", "values": {"sites": {"K": {"Vzz_1e21_V_per_m2": -0.178, "asymmetry": 0.0, "isotope": "39K", "quadrupole_coupling_size_MHz": 0.259, "highest_NQR_line_MHz": 0.13}, "Mn": {"Vzz_1e21_V_per_m2": -1.46, "asymmetry": 0.01, "isotope": "55Mn", "quadrupole_coupling_size_MHz": 11.7, "highest_NQR_line_MHz": 3.51}, "Br": {"Vzz_1e21_V_per_m2": 40.7, "asymmetry": 0.04, "isotope": "79Br", "quadrupole_coupling_size_MHz": 304, "highest_NQR_line_MHz": 152}, "Cl": {"Vzz_1e21_V_per_m2": 18.4, "asymmetry": 0.0, "Vzz_axis": "along c (towards a neighbouring Mn)", "isotope": "35Cl", "quadrupole_coupling_size_MHz": 36.4, "highest_NQR_line_MHz": 18.2}}}, "structure": {"cell": {"a": 7.135, "c": 9.785}, "sites": [["K", "4d", 0, 0.5, 0.25], ["Mn", "2a", 0, 0, 0], ["Br", "8h", 0.2449, 0.2449, 0], ["Cl", "4e", 0, 0, 0.2331]], "relaxed_in": "r²SCAN+U+rVV10 (U = 1.7 eV on Mn)", "starting_structure": "a calculated one from the Alexandria database"}, "ground_state": {"method": "r²SCAN+U+rVV10", "program": "dft", "energy_above_hull_meV_per_atom": 62, "magnetic_order": "antiferromagnetic"}, "notes_on_the_results": {"notes": ["By Löwdin's projections, Cl's p orbital along the axis of Vzz holds 1.63 electrons, and the two across it 1.94 each on average. These counts move charge from anions to cations, so they compare only between sites with like neighbours, and to about 0.03 electron. In our tests such counts followed large changes of a gradient, but not always those of about 10%.", "The remaining notes are on the crystal's structure and ground state.", "The electrons with a U may settle in several states, and this is the lowest that a search found in this cell."]}, "run_times": {"this_property": ["r²SCAN+U+rVV10 single point with electric field gradients (18 atoms, 192 k-points, spin-polarised): 54 s on 16 vCPUs (Intel Xeon).", "r²SCAN+U+rVV10 single point (18 atoms, 192 k-points, spin-polarised): 47 s on 16 vCPUs (Intel Xeon).", "Together these used 27 vCPU-minutes."]}}